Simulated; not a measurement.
{"formula": "TiNb2Te4Se2", "space_group": "R3m", "property": "electric field gradients and quadrupole couplings", "method": {"name": "r²SCAN+rVV10", "program": "dft", "known_error": "In our tests on 74 crystals, none a known magnet or with a U, 83 quadrupole couplings lay typically 10% from the measured ones, but small ones can be far off, and in four salts with nearly degenerate d orbitals Fe's Mössbauer splittings were mostly 1.6 to 3 times too large."}, "notes": ["The gradients are for atoms at rest. Vzz is the tensor's principal value of largest size. A coupling is the size of eQVzz/h, for the isotope's tabulated quadrupole moment Q (Stone, IAEA, INDC(NDS)-0833, 2021). A site's number counts its element's sites in the structure's order.", "Spin–orbit coupling is left out, which can move the gradients at and beside Te. In our tests it moved some heavy elements' by next to nothing, and Bi's in Bi₂Se₃ by over half.", "The gradients are those of the magnetic state, whose order, uneven filling of the orbitals or slight distortion can give a site a gradient or an asymmetry that the structure's symmetry forbids. Where it makes a site's atoms differ, the largest is given. An NQR line leaves out the hyperfine field of that order, which would split it.", "The remaining notes are on the crystal's structure and ground state.", "r²SCAN+rVV10 can give a metal moments that are too large, or that the real one lacks, and can choose the wrong order."], "caution": "The crystal's structure or ground state is in some doubt; see the notes after the results.", "values": {"sites": {"Ti": {"Vzz_1e21_V_per_m2": -4.55, "asymmetry": 0.0, "isotope": "49Ti", "quadrupole_coupling_size_MHz": 27.2, "highest_NQR_line_MHz": 5.82}, "Nb1": {"Vzz_1e21_V_per_m2": -7.58, "asymmetry": 0.0, "Vzz_axis": "along c", "isotope": "93Nb", "quadrupole_coupling_size_MHz": 58.7, "highest_NQR_line_MHz": 9.78}, "Nb2": {"Vzz_1e21_V_per_m2": -7.58, "asymmetry": 0.0, "Vzz_axis": "along c", "isotope": "93Nb", "quadrupole_coupling_size_MHz": 58.6, "highest_NQR_line_MHz": 9.77}, "Te1": {"Vzz_1e21_V_per_m2": -11.1, "asymmetry": 0.0}, "Te2": {"Vzz_1e21_V_per_m2": -10.8, "asymmetry": 0.0}, "Te3": {"Vzz_1e21_V_per_m2": -10.8, "asymmetry": 0.0}, "Te4": {"Vzz_1e21_V_per_m2": -10.7, "asymmetry": 0.0}, "Se1": {"Vzz_1e21_V_per_m2": -5.61, "asymmetry": 0.01}, "Se2": {"Vzz_1e21_V_per_m2": -5.83, "asymmetry": 0.0}}}, "structure": {"cell": {"a": 3.63, "c": 60.897}, "sites": [["Ti", "3a", 0, 0, 0], ["Nb", "3a", 0, 0, 0.2251], ["Nb", "3a", 0, 0, 0.4422], ["Te", "3a", 0, 0, 0.0785], ["Te", "3a", 0, 0, 0.1393], ["Te", "3a", 0, 0, 0.5281], ["Te", "3a", 0, 0, 0.5889], ["Se", "3a", 0, 0, 0.3077], ["Se", "3a", 0, 0, 0.359]], "relaxed_in": "r²SCAN+rVV10", "starting_structure": "a calculated one from the Alexandria database"}, "ground_state": {"method": "r²SCAN+rVV10", "program": "dft", "energy_above_hull_meV_per_atom": 78, "magnetic_order": "ferromagnetic", "kind_of_order_is_decided_in_this_method": false}, "notes_on_the_results": {"notes": ["By Löwdin's projections, Nb1's d orbitals hold 4.31 electrons, and dxy + dx²−y² − (dxz + dyz)/2 − dz² is −0.09, with z along the axis of Vzz; Nb2's d orbitals hold 4.31 electrons, and dxy + dx²−y² − (dxz + dyz)/2 − dz² is −0.08, with z along the axis of Vzz. These counts move charge from anions to cations, so they compare only between sites with like neighbours, and to about 0.03 electron. A positive imbalance makes Vzz more positive, but uneven p orbitals, which aren't counted, often outweigh it.", "At Ti, Te1, Te2, Te3, Te4, Se1 and Se2, a coarser mesh of k-points may change the gradient by up to a quarter, or by 0.04 × 10²¹ V/m² where it is small.", "The remaining notes are on the crystal's structure and ground state.", "The crystal's relaxation began in space group P3m1 with 9 atoms in the primitive cell, and didn't keep that symmetry.", "The magnetic order is undecided, since the lowest states are too close to rank with confidence."]}, "run_times": {"this_property": ["r²SCAN+rVV10 single point with electric field gradients, 2 runs (36 atoms, spin-polarised): 5.0 min (75 k-points) and 13 min (160 k-points) on 16 vCPUs (AMD EPYC).", "r²SCAN+rVV10 single point (36 atoms, 160 k-points, spin-polarised): 16 min on 16 vCPUs (AMD EPYC).", "Together these used 9.2 vCPU-hours."]}}